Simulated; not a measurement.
{"fragment": "HCOO", "formula": "CHO2", "face": "Pt(111)", "about": "Part of a network of reactions for the thermal atomic layer deposition of Pt on itself. The slab was cut from the crystal at rev-vdW-DF2's lattice (a = 3.954 Å), and is 6.8 Å thick, with its lowest 50% of atoms held. In rev-vdW-DF2's tests of this slab with Cl, CO and an adatom, a finer k-mesh than the energies' moved an energy of adsorption by up to 0.02 eV (1.5%), a wider cell (where the site was the same) by 0.03 eV (1.7%), and more held layers by 0.04 eV (2.7%), where the percentages are of those energies' mean size.", "method": "Plane-wave PAW DFT. rev-vdW-DF2 made the structures and vibrations, from starts that learned potentials proposed, and r²SCAN+rVV10, optB88-vdW and RPBE are single points on those structures. optB88-vdW is close kin to rev-vdW-DF2, so their agreement shows little, and RPBE has no dispersion, so it binds large fragments too weakly. A star marks what is adsorbed. Each fragment is alone in its cell on a clean face, where a film that grows is crowded and rough. Energies are electronic, with no zero-point energy unless they say so. The slab is Pt76, with its lowest 38 atoms held, in a cell of 1.29 nm² by 22.5 Å, with a dipole correction. Its k-mesh is 2×2 shifted for structures and 3×3 shifted for energies, which are extrapolated from a Gaussian smearing of 0.2 eV. Each energy had a search for lower electronic states. rev-vdW-DF2's also tested for a magnet, and the other methods have spin only where it found one. Free molecules and solids were relaxed in rev-vdW-DF2 too, in cells and meshes of their own, and each method has one cutoff for them and the slab. Atoms count as bonded within 1.22 times the sum of their covalent radii plus 0.1 Å, and hollows of different stacking aren't told apart. Wavenumbers are with the slab held still, so by the reduced mass the stretch of a bond to one of its atoms is too low, by up to about half where that atom is much the lighter.", "search": "The learned potential PET-MAD relaxed 112 starts, which were made by docking it at random sites. It then tried 64 changes to the lowest. Another learned potential relaxed 144 more starts. DFT relaxed 2 of the proposed structures.", "known_errors": ["Against 9 binding energies of H, O and small molecules on Ru, Rh and Ir, derived from measurements, the mean absolute error was 0.33 eV (29% of the mean size) in rev-vdW-DF2, 0.49 (43%) in r²SCAN+rVV10, 0.33 (29%) in optB88-vdW and 0.29 (25%) in RPBE. In rev-vdW-DF2, all of them were too strong. RPBE's error is mostly that of NH₃ and two alkanes, which it binds too weakly or not at all. In rev-vdW-DF2, 7 differences between them of over 0.2 eV (0.61 on average) were 25% off, and 100% had the right sign. So rev-vdW-DF2 missed our pass mark (0.2 eV and 25%, with differences under 50% off and 85% right in sign). Trends between faces are barely tested. No measured case had a halogen, a precursor or a large ligand, or was on Mo or a compound.", "A random 75 early fragments were searched again, about three times as hard and from another seed. In rev-vdW-DF2 that found a state over 0.1 eV lower (3% of a mean formation energy) in 6 of them, by at most 0.8 eV. The larger ones among them had had about 50 to 65 starts on PET-MAD, where later ones have 112."], "first_starts_that_became_something_else_on_PET-MAD": {"CO2* + H*": 3}, "formation_energy_eV": {"reaction": "2 H2O(g) + CH4(g) → HCOO* + 3.5 H2(g)", "rev-vdW-DF2": 1.7, "r²SCAN+rVV10": 1.74, "optB88-vdW": 1.59, "RPBE": 2.6, "range": "1.01 eV, 53% of their mean size (0.15 eV without RPBE)", "signs": "agree"}, "in_rev-vdW-DF2": {"bonded": "O to 1 Pt (×2)", "bonds_to_the_slab_Å": {"O1–Pt(s)": [2.11], "O4–Pt(s)": [2.12]}, "own_bonds_Å": {"O1–C2": 1.26, "C2–H3": 1.11, "C2–O4": 1.26}, "bader_charge_e": -0.42, "bader_charges_e": {"O1": -1.05, "C2": 1.58, "H3": 0.1, "O4": -1.05}, "work_function_eV": {"clean": 5.95, "with_it": 5.59}, "d_band_centre_of_the_bonded_atoms_when_clean_eV": -2.18, "largest_move_of_a_slab_atom_Å": 0.07, "wavenumbers_cm-1": "89 123 128 305 341 343 749 952 1280 1312 1490 2950", "structure_Å": "O1 0.00 0.00 2.15; C2 1.05 -0.46 2.69; H3 1.05 -0.47 3.79; O4 2.11 -0.91 2.15; Pt(s) -0.24 0.15 0.06; Pt(s) 2.38 -0.98 0.06"}, "run_times": ["a search for a fragment's poses with the learned potential PET-MAD (80 atoms): 753 s on 16 vCPUs (Intel Xeon).", "relaxations with a learned potential, and not DFT (80 atoms): 19 s on one shared H100.", "rev-vdW-DF2 relaxation of a slab, 3 runs (76 to 80 atoms): 85 to 338 s each on 16 vCPUs (AMD EPYC, Intel Xeon).", "rev-vdW-DF2 single point on a slab, with a search for lower electronic states, 3 runs (76 to 80 atoms): 46 to 1,701 s each on 16 vCPUs (AMD EPYC, Intel Xeon).", "r²SCAN+rVV10 single point on a slab, with a search for lower electronic states, 2 runs (76 to 80 atoms): 208 to 276 s each on 16 vCPUs (AMD EPYC).", "optB88-vdW single point on a slab, with a search for lower electronic states, 2 runs (76 to 80 atoms): 71 to 147 s each on 16 vCPUs (AMD EPYC, Intel Xeon).", "RPBE single point on a slab, with a search for lower electronic states, 2 runs (76 to 80 atoms): 78 to 115 s each on 16 vCPUs (AMD EPYC, Intel Xeon).", "rev-vdW-DF2 force constants of an adsorbate by finite differences in the DFT code (80 atoms): 531 s on 16 vCPUs (AMD EPYC)."]}